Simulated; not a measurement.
{"formula": "Rh2PtSn4", "space_group": "R-3m", "property": "orbital make-up of the electronic states", "method": {"name": "r²SCAN, with Löwdin's projections of the states", "program": "our DFT code", "known_error": "In our tests on 61 crystals, our DFT code and VASP agreed within 0.05 eV on a centre and 1 point on a share nine times in ten, but another choice of orbitals often changes a share by 10 to 60% of itself, and typically moves a centre by 0.1 eV, or by 0.3 for an early metal's d and 0.7 for a metal's p."}, "notes": ["Our DFT code projects the states on free atoms' orbitals, made orthogonal by Löwdin's method, and our own script averages over energy, so counts and shares are approximate.", "A shell's centre is the mean energy of the middle 80% of its filled states, over all its element's atoms, and its marks are the means around their 10% and 90% points. Its count includes its share of the bonds, so a formally empty shell has one too.", "Energies are from the Fermi level, and states are counted down to −12 eV, or −17 for Sn 5s and Sn 5p. A shell may have gaps between its marks, so its centre is a mean and needn't be a level. Weight in a distant band can pull a mark far out, and the centre too.", "Densities of states are of both spins, and are converged to about 5%, except beside narrow peaks and in dips. Those at the Fermi level are averaged over about 0.1 eV, so beside a steep edge they take in its tail.", "The rest of the states lies in shells that aren't named, such as most elements' outer s, or in no orbital, as between the atoms. Most metals' empty p shells aren't projected on, so their neighbours' counts and shares take in part of that weight.", "These states are calculated without spin–orbit coupling, which would split Pt 5d and Sn 5p."], "values": {"filled_shells": {"Rh 4d": {"electrons_per_atom": 8.5, "centre_eV": -2.56, "lower_mark_eV": -4.7, "upper_mark_eV": -1.1}, "Pt 5d": {"electrons_per_atom": 9.0, "centre_eV": -3.55, "lower_mark_eV": -5.2, "upper_mark_eV": -1.7}, "Sn 5s": {"electrons_per_atom": 1.4, "centre_eV": -7.63, "lower_mark_eV": -9.9, "upper_mark_eV": -2.6}, "Sn 5p": {"electrons_per_atom": 2.4, "centre_eV": -3.53, "lower_mark_eV": -7.4, "upper_mark_eV": -0.7}}, "states_at_the_fermi_level_per_eV_per_atom": 0.36, "mean_states_per_eV_per_atom_in_ranges_from_the_fermi_level": {"−1.5 to 0 eV": 0.6, "−0.3 to 0 eV": 0.4, "0 to 0.3 eV": 0.35, "0 to 1.5 eV": 0.34}, "shares_at_the_fermi_level_percent": {"Sn 5p": 42, "Rh 4d": 34, "Sn 5s": 10, "Pt 5d": 8, "the rest": 6}, "states_at_the_fermi_level_per_eV_per_atom_of_its_element": {"Rh 4d": 0.43, "Pt 5d": 0.21, "Sn 5s": 0.06, "Sn 5p": 0.26}}, "structure": {"cell": {"a": 4.164, "c": 28.455}, "sites": [["Rh", "6c", 0, 0, 0.0976], ["Pt", "3a", 0, 0, 0], ["Sn", "6c", 0, 0, 0.1982], ["Sn", "6c", 0, 0, 0.3811]], "relaxed_in": "r²SCAN", "starting_structure": "a calculated one from the Alexandria database"}, "ground_state": {"method": "r²SCAN", "program": "our DFT code", "energy_above_hull_meV_per_atom": 33, "magnetic_order": "none"}, "notes_on_the_results": {"notes": ["Within 1.5 eV of the Fermi level the density of states, per eV and atom and averaged over about 0.1 eV, is highest (1.04) at −1.40 eV. Within 1.5 eV of the Fermi level it is lowest (0.31) at +1.20 eV."]}, "run_times": {"this_property": ["Our DFT code, r²SCAN single point with density of states (7 atoms, 10×10×10 k-mesh, 18×18×18 k-mesh for the density of states): 26 s on 16 vCPUs (AMD EPYC)."]}}